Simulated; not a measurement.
{"formula": "Ca3WO6", "space_group": "R-3", "property": "phonon spectrum", "method": {"name": "harmonic phonons by finite displacements in r²SCAN", "program": "The DFT code for the forces and phonopy 4.13 for the interpolation, with our own scripts for the force constants and sums", "known_error": "In our tests of r²SCAN on insulators without moments, the highest optical frequency at Γ, without any longitudinal shift, was typically 1.3% from the measured one (91 crystals) and the entropy at 298 K 1.2% (62), with nine in ten within about 6 and 4%, but one soft polar mode was 30% too low."}, "notes": ["The force constants are from frozen waves at 4 distinct wavevectors, on a superlattice that is at least 13 Å across.", "The LO–TO splitting is from Born charges and ε∞ found by perturbation theory with r²SCAN.", "The sums over the modes are given whether or not the crystal survives to each temperature, and leave out anharmonicity and thermal expansion.", "An instability between the calculated wavevectors could be missed, as could a weak one to a uniform strain.", "The Debye temperature is that of a Debye spectrum with the same mean frequency, and can lie far from the usual one, which rests on the sound waves.", "The dispersion's lines are in the reciprocal axes of the conventional cell, and run from Γ up to the wave that doubles the primitive cell. A point with * is interpolated, which is least sure for the lowest branches, and can make a real mode imaginary. At ζ = 0 the longitudinal modes have their shift for that direction.", "Wavevectors q are in the reciprocal axes of the conventional cell.", "The values leave out spin–orbit coupling.", "The remaining notes are on the crystal's structure and ground state.", "In a wide-gap oxide of Ti, V, Nb, Ta, Mo or W, the gap in r²SCAN is typically 0 to 15% below the measured edge of absorption, by our tests."], "structure": {"cell": {"a": 9.358, "c": 10.968}, "sites": [["Ca", "18f", 0.0415, 0.2697, 0.2057], ["W", "3a", 0, 0, 0], ["W", "3b", 0, 0, 0.5], ["O", "18f", 0.0261, 0.1773, 0.896], ["O", "18f", 0.0275, 0.1852, 0.4039]], "relaxed_in": "r²SCAN", "starting_structure": "a calculated one from the Alexandria database"}, "values": {"has_imaginary_modes": false, "highest_frequency_cm-1": 815, "optical_frequencies_at_gamma_cm-1": [103, 103, 103, 149, 149, 190, 190, 194, 196, 208, 214, 227, 227, 228, 228, 239, 239, 244, 255, 255, 256, 266, 266, 298, 301, 301, 302, 302, 310, 311, 322, 322, 325, 356, 356, 356, 420, 420, 432, 432, 440, 440, 440, 471, 471, 514, 553, 553, 580, 583, 583, 597, 597, 654, 654, 796, 810], "frequencies_at_zone_boundary_cm-1": {"q = (1/2, 0, 1/2)": [70, 74, 79, 84, 118, 122, 154, 156, 163, 176, 184, 187, 200, 205, 206, 218, 227, 235, 240, 246, 246, 253, 260, 264, 267, 273, 281, 291, 302, 311, 313, 315, 316, 325, 329, 332, 370, 376, 383, 389, 425, 433, 442, 444, 457, 467, 469, 475, 532, 559, 566, 571, 584, 600, 622, 634, 691, 701, 798, 812], "q = (0, 1/2, 1)": [78, 85, 92, 95, 125, 128, 136, 139, 163, 172, 186, 188, 195, 204, 205, 224, 226, 234, 240, 242, 247, 254, 267, 269, 270, 285, 287, 292, 293, 298, 302, 306, 307, 313, 322, 335, 363, 373, 380, 394, 433, 435, 439, 452, 454, 468, 472, 484, 533, 560, 572, 578, 587, 600, 634, 649, 677, 697, 799, 814], "q = (0, 0, 3/2)": [102, 102, 105, 105, 106, 106, 142, 142, 153, 153, 166, 191, 199, 199, 220, 220, 240, 245, 247, 247, 259, 263, 263, 266, 266, 275, 275, 282, 297, 297, 303, 304, 304, 306, 342, 358, 372, 381, 389, 389, 406, 406, 445, 465, 465, 471, 472, 472, 562, 562, 581, 581, 589, 640, 640, 659, 661, 661, 800, 815]}, "dispersion_cm-1": {"(ζ, 0, 0)": {"ζ = 0": [0, 0, 0, 103, 103, 103, 149, 151, 190, 190, 194, 196, 208, 214, 227, 228, 228, 239, 239, 242, 244, 255, 256, 265, 266, 266, 298, 301, 301, 302, 307, 310, 311, 322, 322, 325, 356, 356, 417, 420, 432, 432, 440, 440, 440, 467, 471, 471, 514, 553, 580, 580, 583, 597, 597, 654, 654, 728, 796, 810], "ζ = 3/4*": [79, 85, 91, 100, 117, 124, 143, 143, 158, 170, 179, 185, 193, 206, 214, 220, 228, 232, 241, 247, 251, 254, 264, 270, 272, 273, 280, 295, 296, 300, 307, 309, 313, 315, 335, 338, 370, 375, 380, 396, 406, 430, 445, 453, 462, 465, 473, 474, 545, 557, 571, 575, 588, 604, 635, 645, 679, 690, 798, 813], "ζ = 3/2": [78, 85, 92, 95, 125, 128, 136, 139, 163, 172, 186, 188, 195, 204, 205, 224, 226, 234, 240, 242, 247, 254, 267, 269, 270, 285, 287, 292, 293, 298, 302, 306, 307, 313, 322, 335, 363, 373, 380, 394, 433, 435, 439, 452, 454, 468, 472, 484, 533, 560, 572, 578, 587, 600, 634, 649, 677, 697, 799, 814]}, "(ζ, ζ, 0)": {"ζ = 0": [0, 0, 0, 103, 103, 103, 149, 151, 190, 190, 194, 196, 208, 214, 227, 228, 228, 239, 239, 242, 244, 255, 256, 265, 266, 266, 298, 301, 301, 302, 307, 310, 311, 322, 322, 325, 356, 356, 417, 420, 432, 432, 440, 440, 440, 467, 471, 471, 514, 553, 580, 580, 583, 597, 597, 654, 654, 728, 796, 810], "ζ = 1/3*": [70, 78, 90, 100, 118, 126, 138, 151, 157, 174, 185, 193, 198, 204, 210, 212, 222, 238, 239, 246, 250, 259, 265, 270, 272, 276, 283, 285, 299, 303, 306, 311, 313, 320, 324, 334, 361, 376, 381, 387, 431, 436, 444, 450, 454, 464, 471, 480, 532, 559, 573, 577, 581, 600, 624, 651, 672, 706, 799, 812], "ζ = 1/2": [78, 85, 92, 95, 125, 128, 136, 139, 163, 172, 186, 188, 195, 204, 205, 224, 226, 234, 240, 242, 247, 254, 267, 269, 270, 285, 287, 292, 293, 298, 302, 306, 307, 313, 322, 335, 363, 373, 380, 394, 433, 435, 439, 452, 454, 468, 472, 484, 533, 560, 572, 578, 587, 600, 634, 649, 677, 697, 799, 814]}, "(0, 0, ζ)": {"ζ = 0": [0, 0, 0, 103, 103, 103, 149, 149, 190, 190, 195, 196, 208, 214, 227, 227, 228, 228, 239, 239, 244, 255, 255, 266, 266, 280, 298, 301, 301, 302, 302, 311, 312, 322, 322, 338, 356, 356, 418, 420, 420, 432, 440, 440, 440, 441, 471, 471, 541, 553, 553, 583, 583, 597, 597, 654, 654, 731, 796, 810], "ζ = 3/4*": [61, 61, 89, 102, 112, 112, 153, 153, 170, 170, 175, 195, 196, 196, 202, 225, 225, 238, 238, 244, 254, 255, 255, 269, 269, 275, 288, 288, 301, 307, 307, 309, 318, 318, 331, 341, 371, 371, 391, 409, 412, 412, 444, 453, 453, 462, 473, 473, 554, 554, 554, 578, 578, 611, 611, 666, 666, 697, 796, 814], "ζ = 3/2": [102, 102, 105, 105, 106, 106, 142, 142, 153, 153, 166, 191, 199, 199, 220, 220, 240, 245, 247, 247, 259, 263, 263, 266, 266, 275, 275, 282, 297, 297, 303, 304, 304, 306, 342, 358, 372, 381, 389, 389, 406, 406, 445, 465, 465, 471, 472, 472, 562, 562, 581, 581, 589, 640, 640, 659, 661, 661, 800, 815]}}, "density_of_states": {"bin_width_cm-1": 50, "percent_of_modes": [0, 6, 6, 9, 13, 14, 11, 6, 7, 7, 2, 8, 3, 3, 1, 1, 2]}, "mean_frequency_cm-1": 347, "mean_frequency_by_element_cm-1": {"Ca": 238, "W": 186, "O": 429}, "debye_temperature_of_the_mean_frequency_K": 666, "widest_gap_cm-1": 65, "branch_groups": [{"branches": 48, "range_cm-1": [0, 484], "kinetic_energy_percent": {"O": 51, "Ca": 37, "W": 12}}, {"branches": 10, "range_cm-1": [514, 731], "kinetic_energy_percent": {"O": 95}}, {"branches": 1, "range_cm-1": [796, 801], "kinetic_energy_percent": {"O": 99}}, {"branches": 1, "range_cm-1": [810, 815], "kinetic_energy_percent": {"O": 99}}], "zero_point_energy_meV_per_atom": 64.6, "vibrational_free_energy_meV_per_atom": {"50 K": 64, "100 K": 63, "200 K": 55, "298 K": 39, "600 K": -47, "1000 K": -216}, "vibrational_entropy_J_per_K_mol_atoms": {"50 K": 1.0, "100 K": 4.1, "200 K": 12.1, "298 K": 19.1, "600 K": 34.2, "1000 K": 46.4}, "isochoric_heat_capacity_J_per_K_mol_atoms": {"50 K": 2.3, "100 K": 7.6, "200 K": 15.5, "298 K": 19.4, "600 K": 23.3, "1000 K": 24.3}, "isochoric_specific_heat_at_298_K_J_per_g_K": 0.485, "mean_on_site_force_constant_N_per_m": {"Ca": 151, "W": 602, "O": 203}, "rms_displacement_along_one_axis_at_298_K_Å": {"Ca": 0.077, "W": 0.062, "O": 0.083}, "rms_displacement_along_one_axis_at_0_K_Å": {"Ca": 0.045, "W": 0.028, "O": 0.056}, "rms_displacement_by_axis_at_298_K_Å": {"Ca": {"c": 0.082, "perpendicular to c": 0.075}, "W": {"c": 0.065, "perpendicular to c": 0.061}, "O": {"c": 0.087, "perpendicular to c": 0.081}}}, "measured": ["Measured on Ca3WO6 (P21/c): highest zone-centre phonon 811 cm⁻¹ (powder, Raman)."], "ground_state": {"method": "r²SCAN", "program": "dft", "energy_above_hull_meV_per_atom": 0, "magnetic_order": "none"}, "notes_on_the_results": {"notes": ["The optical frequencies at Γ are without the shift of the longitudinal modes, which takes none above the highest.", "The zone's boundary is listed only where a wave doubles the cell. The softest mode there has 55% of its kinetic energy on W, 28% on Ca and 18% on O. W moves furthest."]}, "run_times": {"this_property": ["r²SCAN single point (20 atoms, 4×4×4 k-mesh): 12 s on 4 vCPUs (AMD EPYC).", "r²SCAN single point, 95 runs: from 8 s (20 atoms, 4×4×4 k-mesh) to 35 s (40 atoms, 32 k-points) on 16 vCPUs (AMD EPYC), summing to 30 min.", "r²SCAN DFPT permittivity and Born charges with their ground state (20 atoms, 54 k-points, further k-points of its own for the field's response): 12 s on 16 vCPUs (AMD EPYC).", "phonopy, phonon spectrum and thermal properties from given force constants (20 atoms): 4 s on 4 vCPUs (AMD EPYC).", "phonopy, phonon density of states from given force constants (20 atoms): 3 s on 4 vCPUs (AMD EPYC).", "phonopy, phonon dispersion from given force constants (20 atoms): 2 s on 4 vCPUs (AMD EPYC).", "Together these used 8.2 vCPU-hours."]}}